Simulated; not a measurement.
{"formula": "Tm(SeO3)Cl", "space_group": "Pnma", "property": "band gap under pressure", "method": {"name": "r²SCAN, from cells of slightly less and more volume with the shape and atoms relaxed, at 0 K", "program": "our DFT code", "known_error": "In our tests of r²SCAN on nine mostly stiff crystals without moments, the gap's dE/d ln V was on average 1.0 eV from the measured one and its dE/dP 7 meV per GPa, though a soft crystal's error per GPa can be many times that; none of those tests used our PAW files with 4f in the core."}, "notes": ["With 4f held in the core, the band edges are those of the other electrons, and the real crystal may have a 4f level between them.", "The remaining notes are on the crystal's structure and ground state.", "Tm is calculated as trivalent, with its 4f electrons held in the core, so their moment and levels are left out. Its PAW file is pslibrary's, regenerated with an added f projector that was set by agreement with VASP.", "Tm's empty 4f level may really lie below the conduction band, and narrow the gap.", "The gap in r²SCAN is usually too narrow, unless a real 4f level lies inside it."], "caution": "Some of these results are doubtful; see the notes after them.", "values": {"gap_slope_with_pressure_meV_per_GPa": -52.4, "gap_slope_with_log_volume_eV": 1.98, "least_direct_gap_slope_with_log_volume_eV": null, "hydrostatic_bulk_modulus_GPa": 37.8}, "structure": {"cell": {"a": 7.228, "b": 6.831, "c": 8.676}, "sites": [["Tm", "4c", 0.1002, 0.25, 0.0386], ["Se", "4c", 0.2103, 0.25, 0.6335], ["Cl", "4c", 0.4317, 0.25, 0.1861], ["O", "4c", 0.2496, 0.25, 0.8234], ["O", "8d", 0.1391, 0.5715, 0.0694]], "relaxed_in": "r²SCAN", "starting_structure": "a calculated one from the Materials Project"}, "ground_state": {"method": "r²SCAN", "program": "our DFT code", "energy_above_hull_meV_per_atom": 0, "band_gap_eV": 4.98, "magnetic_order_without_4f_moments": "none"}, "notes_on_the_results": {"notes": ["With 2% less and more volume (steps of 0.02 in ln V), and the shape and atoms relaxed, the pressure changes by +0.82 and −0.69 GPa, which is a bulk modulus of 37.8 GPa. Each 1% of volume changes a by 0.88%, b by 0.15% and c by −0.02%.", "The r²SCAN gap changes by −40 meV when squeezed and by +39 meV when stretched, so dE/d ln V is 1.98 eV and dE/dP is −52.4 meV per GPa.", "The least direct gap changes by −36 meV when squeezed and by +19 meV when stretched. Those make no single slope. The squeezed side alone gives a dE/d ln V of 1.79 eV and the stretched side 0.96, and neither counts as a result."]}, "run_times": {"this_property": ["Our DFT code, r²SCAN relaxation in a fixed cell, 8 runs (24 atoms, 96 k-points): from 17 s (2 steps) to 33 s (6 steps) on 16 vCPUs, summing to 3.4 min.", "Our DFT code, r²SCAN single point with band energies, 3 runs (24 atoms, 24 k-points): from 12 s (bands at 31 k-points) to 13 s (bands at 32 k-points) on 16 vCPUs (AMD EPYC), summing to 38 s.", "Together these used 64 vCPU-minutes."]}}